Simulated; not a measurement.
{"film": "amorphous SnO₂", "guest": "Ta", "charge": "+5", "method": "Plane-wave PAW DFT in our DFT code, at Γ, in fixed periodic cells with one added atom of the guest. Many starts were proposed by a learned potential, and r²SCAN found every structure here, with a cutoff of 330 eV, coarse grids and a held total spin. Energies are single points at those structures, with a free spin and the program's search for lower electronic states, in r²SCAN, r²SCAN+rVV10 and PBEsol at 570 eV, and in HSE06 and DD-PBE0 at 510 eV. (The cutoffs are smooth, and the program's warnings quote their upper ends, 10% higher.) Another method may prefer another site, spin or path than r²SCAN's. DD-PBE0 is PBE0 with 1/ε∞ of exact exchange, here 0.23. A full shell with a wide gap was tested for a magnetic state only in r²SCAN. There is no spin–orbit coupling, and no thermal or zero-point term. A cell's highest filled and lowest empty Kohn–Sham levels are given where they lie at the guest, shifted for its images, which can put them outside the gap.", "cells": "The film is modelled by 6 periodic cells, with no surface, which were chosen from 8 for a low energy and a wide gap. First the learned potential PET-MAD-S 1.6 quenched them from the melt at a median rate of about 60 K/ps, with springs to keep hot anions from pairing. r²SCAN, in an earlier build of our DFT code, then aged each by keeping whichever of over 100 local disturbances lowered it, and r²SCAN+rVV10 relaxed it to zero stress. This record uses 1 of them. Cell 1 is left out, as its film partly crystallised during the searches.", "check_against_measurements": "This film and charge haven't been checked. In the method's main check, which it missed, singly charged ions' barriers in SiO₂ and As₂Se₃ were about a quarter too low. Six looser comparisons were from 56% too low to 31% too high, and four disputed or doubtful measurements were missed by factors of 2 to 9.", "known_errors": "Cells' barriers scatter by a median 21% of their mean. A missed chain leaves a barrier too high, and a missed site too low. Searched twice as hard from another seed, 11 barriers under 2.8 eV moved by a mean of 7% (37% at worst). Higher ones are usually too high: 11 moved by a mean of 12% (39% at worst), mostly downwards. The RPA, at r²SCAN's structures, differed from 113 full shells' barriers by a mean of 4%, and VASP's r²SCAN from 14 barriers by 1%. In cells four times as large, 9 barriers at charge +1 moved by a mean of 1.4%, and 3 other saddles weren't found again. Real films have rarer and deeper traps, and other defects, than a few small cells do.", "film_alone": {"atoms_in_a_cell": {"O": 70, "Sn": 35}, "density_g_per_cm3": 6.9, "r²SCAN_permittivity_at_Γ_as_a_median_of_three_cells": {"static": 14.66, "optical": 4.26}, "gap_at_Γ_eV": {"r²SCAN": 1.11, "r²SCAN+rVV10": 1.09, "PBEsol": 0.52, "HSE06": 2.15, "DD-PBE0": 2.69}}, "definitions": "A cell's barrier is the highest top on the lowest chain of hops found that takes the guest from its lowest site to a site at least 10 Å away, and counts from the lowest site. The search, in r²SCAN, pulled the guest from the low sites in many directions, ran elastic bands between some of them, converged the saddles that mattered, and relaxed to both sides of each. The other methods were run only at the first site and r²SCAN's one or two highest tops, so they can miss their own highest. It's that atom's own barrier, with no field and no other defect. The charge is the whole cell's, and the barrier has no correction for its images. The film's strain energy is that of its atoms as they stand, with the guest taken away, over the untouched film. Its lasting change compares the last site with the first, each emptied and relaxed. Two of the film's atoms count as bonded up to 0.33 Å over their covalent radii's sum, unless both are Si, Ge, B or P and they share two or more N, O or C neighbours. A bond is listed as broken or made only if their distance also changes by over 0.5 Å, and a metal's contacts with metals, Si or Ge aren't listed.", "this_charge's_mean_energy_over_the_stablest_at_mid-gap_eV": {"r²SCAN": 0.0, "HSE06": 0.0}, "mean_barrier_eV": {"r²SCAN": 7.42, "r²SCAN+rVV10": 7.45, "PBEsol": 7.11, "HSE06": 7.64, "DD-PBE0": 7.58}, "methods_spread_percent_of_r²SCAN's": 7, "rates": {"about": "log₁₀ of the rate a second of such a move, from each method's mean barrier, with an assumed prefactor of 10¹³ a second, no field, and the film and the charge unchanged. An error of 0.2 eV is 1.5 powers of ten at 400 °C.", "100 °C": {"r²SCAN": -87.2, "r²SCAN+rVV10": -87.6, "PBEsol": -83.0, "HSE06": -90.2, "DD-PBE0": -89.4, "r²SCAN's_slowest_and_fastest_cells": [-87.2, -87.2]}, "400 °C": {"r²SCAN": -42.6, "r²SCAN+rVV10": -42.8, "PBEsol": -40.2, "HSE06": -44.2, "DD-PBE0": -43.8, "r²SCAN's_slowest_and_fastest_cells": [-42.6, -42.6]}}, "by_cell": {"cell 2": {"search": "220 pulls and 15 bands met 197 sites and 13 converged saddles, in 14,467 force calls, of which the last 5,741 gained little or nothing.", "barrier_eV": {"r²SCAN": 7.42, "r²SCAN+rVV10": 7.45, "PBEsol": 7.11, "HSE06": 7.64, "DD-PBE0": 7.58}, "r²SCAN": {"lowest_site": {"film's_bonds_changed": {"broken": {"Sn–O": 26}, "made": {"Sn–O": 21}}, "neighbours_Å": "O 1.93, O 1.95, O 1.99, O 2.08, O 2.08, O 2.18, O 2.24", "guest's_Bader_charge_e": 3.06, "cell's_moment_μB": 0, "film's_strain_energy_eV": 7.49, "atoms_within_3.6_Å_of_the_guest_xyz": "O 0.10 -1.85 0.53; O 0.01 -0.05 -1.95; O -1.13 0.57 1.53; O -0.01 2.06 -0.32; O 1.56 0.72 1.17; O -2.03 -0.22 -0.77; O 1.97 -0.64 -0.83; Sn -1.75 2.45 0.70; Sn 1.64 -2.61 -1.01; Sn -1.87 0.14 -2.79; Sn 3.33 -0.16 0.60; Sn 1.72 0.20 -3.03"}, "highest_top": {"distance_from_the_lowest_site_Å": 9.0, "film's_bonds_changed_since_then": {"broken": {"Sn–O": 37}, "made": {"Sn–O": 36}}, "neighbours_Å": "O 1.88, O 1.88, O 1.89, O 1.95, O 1.99", "guest's_Bader_charge_e": 2.95, "cell's_moment_μB": 0, "film's_strain_energy_eV": 12.14, "atoms_within_3.6_Å_of_the_guest_xyz": "O 0.44 -1.38 -1.20; O 1.26 1.39 0.06; O -1.58 -0.96 0.39; O 0.74 -0.69 1.67; O -1.29 1.41 -0.54; Sn -0.44 -2.48 1.42; O 0.23 1.57 -2.48; Sn -0.11 2.94 -0.04; O 2.90 -0.74 -0.47; O -0.66 2.21 1.96; Sn 2.69 -0.22 1.47; Sn -3.06 0.49 -0.23; O -2.38 -0.56 -2.01"}, "hops": [{"top_eV": 3.27, "top_is": "the highest point of a pull or a band, as no saddle converged", "neighbours_at_the_top_Å": "O 1.86, O 1.87, O 1.93, O 2.13, O 2.17, O 2.74", "next_site_eV": 1.2, "neighbours_there_Å": "O 1.89, O 1.92, O 1.93, O 2.03, O 2.11, O 2.25, O 2.58", "guest_moves_Å": 2.3, "film's_largest_move_Å": 1.1, "lesser_sites_passed": 1}, {"top_eV": 5.34, "neighbours_at_the_top_Å": "O 1.83, O 1.86, O 1.86, O 1.90, O 2.57, O 2.94", "next_site_eV": 2.73, "neighbours_there_Å": "O 1.82, O 1.94, O 2.04, O 2.08, O 2.16, O 2.25, O 2.42", "guest_moves_Å": 2.4, "film's_largest_move_Å": 2.9, "lesser_sites_passed": 1}, {"top_eV": 7.25, "top_is": "the highest point of a pull or a band, as no saddle converged", "neighbours_at_the_top_Å": "O 1.83, O 1.84, O 1.92, O 1.99, O 2.72", "next_site_eV": 2.48, "neighbours_there_Å": "O 1.85, O 1.92, O 1.98, O 1.98, O 2.06, O 2.15", "guest_moves_Å": 1.3, "film's_largest_move_Å": 1.8, "lesser_sites_passed": 4}, {"top_eV": 7.29, "top_is": "the highest point of a pull or a band, as no saddle converged", "neighbours_at_the_top_Å": "O 1.79, O 1.99, O 2.00, O 2.04, O 2.15, O 2.19, O 2.48", "next_site_eV": 1.99, "neighbours_there_Å": "O 1.89, O 1.89, O 2.00, O 2.04, O 2.05, O 2.08", "guest_moves_Å": 3.0, "film's_largest_move_Å": 3.3, "lesser_sites_passed": 10}, {"top_eV": 7.42, "top_is": "the highest point of a pull or a band, as no saddle converged", "neighbours_at_the_top_Å": "O 1.88, O 1.88, O 1.89, O 1.95, O 1.99", "next_site_eV": 3.56, "neighbours_there_Å": "O 1.78, O 1.94, O 1.98, O 2.04, O 2.04, O 2.11", "guest_moves_Å": 2.6, "film's_largest_move_Å": 2.0}, {"top_eV": 5.76, "top_is": "the highest point of a pull or a band, as no saddle converged", "neighbours_at_the_top_Å": "O 1.90, O 1.95, O 1.99, O 2.03, O 2.15, O 2.17, O 2.41, O 2.79", "next_site_eV": 5.19, "neighbours_there_Å": "O 1.87, O 1.93, O 1.95, O 2.08, O 2.14, O 2.27, O 2.69, O 2.79", "guest_moves_Å": 1.9, "film's_largest_move_Å": 2.4}], "film's_bonds_changed_at_the_end": {"broken": {"Sn–O": 39}, "made": {"Sn–O": 38}}, "lasting_change_in_the_film_eV": 0.67}}}, "doubts": ["Some of these results are doubtful; see the notes after them."], "notes_on_the_results": {"doubts": ["The highest top in cell 2 is the highest point of a pull or a band, as no saddle converged, so it's rough, and more often too high than too low."]}, "run_times": ["further relaxations at one charge, in r²SCAN at the searches' cutoff, in our DFT code (106 atoms): 100 s on one H100.", "a stretch of the search for hops, in r²SCAN at the searches' cutoff, in our DFT code, 2 runs (106 atoms): 428 to 1,216 s each on one H100.", "searches for saddles and their ends with a learned potential, and not DFT, 2 runs (106 atoms): 529 to 572 s each on one shared H100.", "single points in r²SCAN, with the search for lower states, in our DFT code, 4 runs (105 to 106 atoms): 190 to 682 s each on 8 vCPUs (AMD EPYC 9755).", "single points in r²SCAN, then r²SCAN+rVV10, then PBEsol, with the search for lower states, in our DFT code, 3 runs (106 atoms): 165 to 197 s each on 8 vCPUs (AMD EPYC 9755).", "single points in HSE06, then DD-PBE0, with the search for lower states, in our DFT code, 3 runs (106 atoms): 29 to 36 s each on one H100.", "relaxations of the film with the guest taken out, in r²SCAN at the searches' cutoff, in our DFT code (105 atoms): 410 s on 4 vCPUs (AMD EPYC 9755)."]}